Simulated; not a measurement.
{"formula": "Cs2AgMnSe4", "space_group": "Fddd", "property": "magnetic ground state among collinear orders", "method": {"name": "r²SCAN+rVV10", "program": "dft", "known_error": "On metals of V to Ni other than oxides and halides in our tests, it told rightly whether a magnet has a net moment or is an antiferromagnet in 82 of 96, made strong magnets' net moments 14% too large on average, and gave moments to 13 of 22 that have no magnetic order. Its competing phases and elements may have used any of our builds. Put on one zero, their energies agreed within 0.13 meV per atom in nine of ten, but about one magnetic run in fifty ended in another state."}, "notes": ["The moments are spins alone, and a site's is that within a sphere whose radius is about 0.4 of its atom's shortest bond.", "The polarisation is averaged over about 0.1 eV.", "In our tests, without rVV10, r²SCAN made most magnetic metals' net moments too large, a few by over half. A weak moment can be several times too large, and even a large one may not be real."], "caution": "Some of these results are doubtful; see the notes after them.", "structure": {"origin_choice": 2, "cell": {"a": 6.081, "b": 13.935, "c": 24.163}, "sites": [["Cs", "16g", 0.125, 0.125, 0.3044], ["Ag", "8a", 0.125, 0.125, 0.125], ["Mn", "8b", 0.125, 0.125, 0.625], ["Se", "32h", 0.0841, 0.2803, 0.8184]], "relaxed_in": "r²SCAN+rVV10", "starting_structure": "a calculated one from the Alexandria database"}, "values": {"magnetic_order": "ferromagnetic", "kind_of_order_is_decided_in_this_method": true, "net_moment_μB_per_formula_unit": 2.0, "magnetisation_T": 0.091, "site_moments_μB": {"Ag": -0.06, "Mn": 2.52, "Se": -0.1}, "spin_polarisation_at_fermi_level_percent": 84, "whole_band_gap_of_the_insulating_spin_eV": 1.47, "list_of_orders": [{"order": "parallel spins", "energy_meV_per_magnetic_atom": 0}, {"order": "spins opposed in none of the Mn–Mn pairs at 6.08 Å and half at 7.14 Å", "energy_meV_per_magnetic_atom": 7.2}, {"order": "spins opposed in all of the Mn–Mn pairs at 6.08 Å and 1/4 at 7.14 Å", "energy_meV_per_magnetic_atom": 7.6}, {"order": "spins opposed in none of the Mn–Mn pairs at 6.08 Å and all at 7.14 Å", "energy_meV_per_magnetic_atom": 14.0}]}, "ground_state": {"method": "r²SCAN+rVV10", "program": "dft", "energy_above_hull_meV_per_atom": 103}, "notes_on_the_results": {"notes": ["By their coarse meshes of k-points, the list's energies can be several meV off.", "This is the lowest state found from 11 collinear starts. The list's distances and energies, per Mn, are from rougher runs with fewer k-points, on the structure relaxed from parallel spins. With the full k-points, and relaxed only where that promised a gain, the best other state lies 6.1 meV per Mn higher. The gap depends on the magnetic order: on the k-points of the final runs in r²SCAN+rVV10, an order with opposed spins at +6.1 meV per Mn has a gap of about 0.3 eV, where the given order has none. The list leaves out further states, from +18.9 up.", "It is a half-metal, with its gap in the minority spin. The polarisation's average reaches an edge of that gap, so the polarisation isn't a half-metal's 100% in the other spin, and the crystal may only be near one.", "The ground state's bands, in r²SCAN+rVV10, touch or overlap only slightly, and that functional can close a real gap."]}}